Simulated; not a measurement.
{"material": "amorphous SiO₂/largely crystalline HfO₂ with an oxide layer of 50% Nd and 50% W", "family": "dipole layers between amorphous silica and largely crystalline hafnia", "design": {"dopant": "W", "codopant": "Nd", "share": 50}, "added_cations_1e14_per_cm2": {"Nd": 3.63, "W": 3.63}, "method": "Learned potentials made this structure. NEP89 quenched the two films, and PET-MAD relaxed them, and then, with every mass set to 25 u, melted the middle of the stack at 5000 K, held it at 3200 K for 4.5 ps, cooled it to 1400 K in 9 ps and then to 100 K, and relaxed it. r²SCAN in our DFT code at 500 eV (PAW, Γ point, dipole correction) then relaxed it for up to 12 steps, towards 0.12 eV/Å. Atoms tagged 0 stayed where the potentials put them, and those tagged 2 moved as one body. The undoped stacks' and crystalline oxides' values were calculated beforehand in our DFT code, with the same PAW files. A threshold shift is the vacuum step of a blank, which is the same stack with a layer of HfO₂, less this stack's. The learned potential is poor for open 4f shells, so it melted La in place of Nd, and only the DFT relaxation tells the two apart. There Nd is trivalent, with its 4f electrons held in the core, so their levels are left out of the gap.", "check_against_measurements": "This method missed its check: for six elements, differences between mean shifts were 0.32 V off, where 0.25 was allowed and predicting no change gives 0.44. That supports a large change's direction, and not its size. The other quantities are unchecked. No measured shift was compared for Nd. No measured shift was compared for W.", "limits": "There is no silicon channel, gate metal or fixed charge, and the layer was put at the interface by hand. The potentials have no explicit long-range electrostatics. PET-MAD's energies favour large dipoles more than r²SCAN's do, so it probably exaggerates differences between layers. The slab's free faces can set its gap. The melt's height is fixed by an assumed volume for each oxide, which the added thickness mostly repeats.", "note": "This is one small glass. Its step scatters from glass to glass by 0.6 to 1.2 V, depending on the layer, so only the mean of many is a prediction. A state's shares are as our DFT code divides it among the atoms, and another division would give other shares.", "caution": "Some of these results are doubtful; see the notes after them.", "zero_of_the_shifts": "The blank only adds HfO₂ to HfO₂, which should shift nothing, yet its vacuum step lies 0.26 ± 0.05 V from that of the stack with no layer, for an unknown cause. So the zero of these shifts is unsure by about that much, and those from the blank were mostly more negative than the measured ones.", "threshold_shift_of_all_cells_V": {"mean": -0.322, "standard_error": 0.081, "cells": 128, "mean_from_the_stack_with_no_layer": -0.058}, "r2SCAN": {"vacuum_step_hafnia_less_silica_eV": -1.025, "slab_gap_eV": 3.215, "highest_filled_state_shares": {"O": 0.96, "Si": 0.0, "Hf": 0.02, "Nd": 0.01, "W": 0.0}, "lowest_empty_state_shares": {"O": 0.4, "Si": 0.03, "Hf": 0.0, "Nd": 0.0, "W": 0.56}, "threshold_shift_V": 0.009, "largest_force_left_eV_per_angstrom": 0.054, "dopants": {"Nd": {"effective_coordination_number": 5.2, "oxygen_bond_angstrom": 2.362, "share_of_its_oxygens_on_Si": 0.11, "share_of_its_oxygens_on_Hf": 0.53}, "W": {"effective_coordination_number": 4.43, "oxygen_bond_angstrom": 1.826, "share_of_its_oxygens_on_Si": 0.21, "share_of_its_oxygens_on_Hf": 0.42}}, "Si_O_Si_bridges": 45, "oxygens_on_one_Si": 6, "O_O_bonds": 0}, "structure_from_the_learned_potentials": {"cell_angstrom": [10.5, 10.5, 30.0], "elements": "O Si O O O Si Si Si Si O O Si O O O O Si O O O O O O Si O Si O O O O O Si O O O O Si O O Si O O Si O Si Si O O O Si Si Si Si O Si Si O Si O O O Si Si O O O O O O O O O O Hf O O O Hf Hf Hf O O O Hf O O O O Hf Hf Hf Hf O Hf Hf O O O O O Hf Hf O O O Hf Hf Hf O O O O O O O Hf O O O O O O O Hf O O Hf Hf Hf O O Hf O O O O Hf O O O O O O Hf Nd O O O O Nd Nd O O O O O O O W O W O W O O O W O Nd O", "tags": "10011101111111000001100011010111011110101011100001010001110100000111000122221112212121111111212211222121222122221112111221121212211122112211221211111111111111111111111111", "positions_angstrom": [[4.686, 10.249, 11.87], [4.524, 10.298, 5.786], [1.972, 4.996, 6.332], [3.168, 10.395, 9.785], [1.932, 4.826, 10.554], [3.486, 2.75, 12.376], [3.104, 3.962, 6.903], [9.749, 6.42, 12.035], [5.564, 9.035, 11.247], [0.718, 8.602, 10.267], [8.281, 6.202, 12.668], [0.599, 8.952, 11.843], [2.694, 1.414, 11.948], [7.443, 2.473, 9.674], [4.598, 0.019, 7.424], [3.506, 0.895, 5.123], [0.924, 6.164, 6.798], [7.426, 4.479, 6.18], [9.435, 8.549, 8.496], [0.226, 5.202, 12.435], [9.306, 2.321, 11.618], [1.912, 10.171, 6.728], [0.801, 6.593, 8.367], [9.848, 1.529, 6.131], [0.092, 7.663, 12.67], [7.158, 5.052, 12.344], [3.828, 8.836, 5.562], [9.999, 3.173, 14.218], [4.62, 3.964, 6.236], [2.237, 3.656, 12.966], [4.37, 5.828, 10.389], [10.398, 7.546, 9.336], [3.237, 8.404, 8.081], [4.522, 2.649, 13.568], [5.639, 5.466, 12.748], [2.958, 6.069, 12.615], [3.145, 10.494, 11.418], [7.57, 10.186, 7.38], [7.613, 3.704, 13.099], [2.565, 8.672, 6.607], [9.817, 9.936, 12.304], [9.697, 3.078, 6.537], [8.895, 2.691, 13.196], [4.835, 7.793, 11.942], [4.447, 6.262, 11.952], [2.15, 1.126, 6.006], [9.974, 0.565, 7.444], [9.91, 5.659, 6.414], [6.497, 2.114, 6.767], [3.435, 4.572, 9.967], [7.138, 0.727, 6.196], [8.259, 1.51, 10.643], [8.919, 4.444, 6.886], [8.658, 4.427, 8.504], [4.135, 9.626, 8.709], [7.351, 4.051, 9.376], [5.403, 9.088, 9.615], [1.792, 4.975, 12.169], [6.092, 4.233, 8.382], [2.057, 9.517, 12.162], [2.488, 2.455, 6.902], [8.942, 10.105, 8.262], [6.124, 3.7, 6.838], [1.508, 7.546, 6.124], [8.492, 1.073, 5.351], [7.205, 4.878, 10.729], [8.859, 0.301, 9.736], [9.602, 6.632, 10.423], [3.309, 4.565, 8.368], [6.03, 0.002, 5.25], [0.724, 1.404, 5.274], [4.01, 3.351, 10.908], [3.619, 2.689, 23.059], [5.369, 3.806, 23.34], [0.123, 5.216, 22.858], [5.363, 5.177, 24.809], [0.246, 6.799, 19.238], [7.154, 0.082, 20.678], [6.929, 5.557, 20.826], [7.122, 1.223, 24.45], [7.12, 10.466, 22.868], [8.891, 1.339, 20.9], [1.868, 10.427, 24.822], [5.37, 2.827, 19.474], [7.117, 7.94, 23.05], [5.338, 9.348, 21.075], [1.802, 9.331, 21.224], [0.2, 9.396, 19.115], [1.887, 7.963, 19.638], [3.651, 0.278, 20.723], [0.151, 5.359, 20.73], [2.029, 2.864, 19.22], [3.608, 5.217, 22.858], [8.863, 2.845, 19.507], [8.873, 3.805, 23.343], [8.866, 5.179, 24.81], [3.523, 5.64, 16.201], [5.309, 4.077, 21.198], [8.875, 10.427, 24.82], [5.37, 10.428, 24.823], [5.367, 9.058, 23.35], [3.607, 5.47, 20.78], [3.616, 10.465, 22.866], [3.746, 1.536, 18.994], [0.122, 2.69, 23.061], [3.613, 6.468, 24.444], [1.87, 3.807, 23.346], [0.104, 0.172, 20.782], [0.121, 10.467, 22.862], [0.116, 7.941, 23.054], [5.373, 2.37, 24.869], [1.862, 7.62, 24.873], [9.029, 4.024, 21.211], [2.01, 7.914, 17.481], [5.434, 1.34, 20.927], [3.621, 1.22, 24.45], [7.187, 4.015, 19.525], [3.558, 6.859, 19.275], [5.332, 6.701, 21.09], [1.872, 2.369, 24.877], [5.368, 7.617, 24.872], [1.053, 10.44, 16.359], [1.972, 2.921, 17.17], [7.115, 6.47, 24.439], [0.824, 6.102, 15.507], [7.112, 5.216, 22.854], [5.234, 8.073, 19.326], [8.868, 9.058, 23.346], [0.122, 1.218, 24.45], [8.657, 6.561, 20.631], [1.859, 6.575, 21.126], [9.005, 7.903, 19.13], [7.124, 2.691, 23.056], [8.863, 7.62, 24.87], [5.763, 3.624, 17.584], [1.826, 1.351, 20.679], [1.866, 9.058, 23.347], [3.615, 7.94, 23.059], [1.851, 4.069, 21.13], [7.193, 9.025, 19.278], [1.866, 5.178, 24.82], [8.871, 2.37, 24.876], [8.961, 9.304, 21.135], [0.116, 6.472, 24.443], [0.087, 3.912, 16.233], [4.996, 1.068, 16.211], [9.041, 9.175, 17.278], [6.667, 5.317, 15.894], [10.446, 1.37, 18.839], [6.888, 10.455, 16.793], [4.388, 3.362, 15.738], [0.159, 3.937, 19.182], [5.287, 8.895, 17.428], [8.452, 6.458, 17.766], [8.55, 3.779, 17.461], [7.109, 8.95, 11.768], [9.108, 1.207, 16.588], [2.944, 8.235, 14.991], [10.183, 0.092, 17.427], [7.157, 1.396, 18.992], [2.332, 6.934, 15.998], [7.203, 0.859, 11.698], [8.081, 10.143, 12.905], [7.544, 9.41, 14.391], [6.215, 6.218, 18.8], [8.361, 1.249, 13.833], [7.174, 5.077, 17.527], [3.643, 4.068, 19.284], [3.41, 10.124, 16.886], [3.464, 9.402, 19.253]]}, "structure_after_r2SCAN": {"cell_angstrom": [10.5, 10.5, 30.0], "elements": "O Si O O O Si Si Si Si O O Si O O O O Si O O O O O O Si O Si O O O O O Si O O O O Si O O Si O O Si O Si Si O O O Si Si Si Si O Si Si O Si O O O Si Si O O O O O O O O O O Hf O O O Hf Hf Hf O O O Hf O O O O Hf Hf Hf Hf O Hf Hf O O O O O Hf Hf O O O Hf Hf Hf O O O O O O O Hf O O O O O O O Hf O O Hf Hf Hf O O Hf O O O O Hf O O O O O O Hf Nd O O O O Nd Nd O O O O O O O W O W O W O O O W O Nd O", "tags": "10011101111111000001100011010111011110101011100001010001110100000111000122221112212121111111212211222121222122221112111221121212211122112211221211111111111111111111111111", "positions_angstrom": [[4.754, 10.198, 11.851], [4.524, 10.298, 5.786], [1.972, 4.996, 6.332], [3.191, 10.395, 9.788], [2.021, 4.868, 10.582], [3.562, 2.685, 12.288], [3.104, 3.962, 6.903], [9.826, 6.404, 12.034], [5.647, 9.016, 11.178], [0.797, 8.573, 10.227], [8.375, 6.149, 12.675], [0.69, 8.925, 11.798], [2.716, 1.353, 11.954], [7.419, 2.462, 9.629], [4.598, 0.019, 7.424], [3.506, 0.895, 5.123], [0.924, 6.164, 6.798], [7.426, 4.479, 6.18], [9.435, 8.549, 8.496], [0.33, 5.21, 12.422], [9.346, 2.29, 11.528], [1.912, 10.171, 6.728], [0.801, 6.593, 8.367], [9.848, 1.529, 6.131], [0.137, 7.676, 12.649], [7.261, 4.998, 12.363], [3.828, 8.836, 5.562], [10.201, 3.073, 14.035], [4.62, 3.964, 6.236], [2.369, 3.629, 12.938], [4.469, 5.75, 10.399], [10.41, 7.55, 9.329], [3.237, 8.404, 8.081], [4.7, 2.539, 13.361], [5.746, 5.425, 12.757], [3.097, 6.046, 12.656], [3.21, 10.447, 11.422], [7.57, 10.186, 7.38], [7.711, 3.619, 13.059], [2.565, 8.672, 6.607], [9.953, 9.978, 12.162], [9.697, 3.078, 6.537], [9.005, 2.625, 13.127], [4.982, 7.743, 11.861], [4.584, 6.222, 11.944], [2.15, 1.126, 6.006], [9.974, 0.565, 7.444], [9.91, 5.659, 6.414], [6.497, 2.114, 6.767], [3.486, 4.547, 9.953], [7.138, 0.727, 6.196], [8.249, 1.518, 10.596], [8.919, 4.444, 6.886], [8.658, 4.427, 8.504], [4.135, 9.626, 8.709], [7.353, 4.047, 9.372], [5.427, 9.084, 9.559], [1.896, 4.972, 12.196], [6.092, 4.233, 8.382], [2.162, 9.427, 12.155], [2.488, 2.455, 6.902], [8.942, 10.105, 8.262], [6.124, 3.7, 6.838], [1.508, 7.546, 6.124], [8.492, 1.073, 5.351], [7.267, 4.851, 10.739], [8.843, 0.293, 9.719], [9.641, 6.634, 10.429], [3.309, 4.565, 8.368], [6.03, 0.002, 5.25], [0.724, 1.404, 5.274], [4.015, 3.25, 10.793], [4.409, 2.236, 22.492], [6.159, 3.352, 22.773], [0.912, 4.762, 22.291], [6.152, 4.723, 24.242], [1.046, 6.393, 18.684], [7.935, -0.34, 20.142], [7.73, 5.147, 20.281], [7.912, 0.769, 23.883], [7.909, 10.013, 22.301], [9.663, 0.901, 20.336], [2.658, 9.973, 24.255], [6.155, 2.414, 18.95], [7.906, 7.486, 22.484], [6.107, 8.917, 20.512], [2.608, 8.892, 20.659], [1.003, 8.97, 18.556], [2.69, 7.533, 19.075], [4.414, -0.152, 20.156], [0.917, 4.951, 20.165], [2.784, 2.446, 18.721], [4.397, 4.763, 22.292], [9.632, 2.427, 18.951], [9.662, 3.351, 22.776], [9.655, 4.726, 24.243], [4.23, 5.246, 15.589], [6.077, 3.646, 20.641], [9.664, 9.974, 24.253], [6.159, 9.974, 24.256], [6.156, 8.604, 22.783], [4.401, 5.051, 20.215], [4.406, 10.012, 22.299], [4.499, 1.163, 18.476], [0.911, 2.236, 22.494], [4.402, 6.014, 23.877], [2.659, 3.354, 22.78], [0.878, -0.271, 20.227], [0.91, 10.014, 22.295], [0.905, 7.488, 22.487], [6.163, 1.916, 24.303], [2.651, 7.166, 24.306], [9.838, 3.578, 20.654], [2.827, 7.421, 16.903], [6.209, 0.91, 20.378], [4.41, 0.767, 23.883], [7.963, 3.586, 19.019], [4.369, 6.449, 18.727], [6.121, 6.264, 20.551], [2.662, 1.916, 24.31], [6.157, 7.164, 24.305], [1.9, 10.037, 15.867], [2.687, 2.596, 16.649], [7.904, 6.017, 23.872], [1.498, 5.807, 14.99], [7.902, 4.762, 22.287], [6.032, 7.666, 18.765], [9.657, 8.604, 22.779], [0.911, 0.765, 23.883], [9.466, 6.128, 20.088], [2.651, 6.137, 20.56], [9.802, 7.469, 18.549], [7.913, 2.237, 22.489], [9.652, 7.166, 24.304], [6.53, 3.316, 17.046], [2.59, 0.916, 20.15], [2.655, 8.604, 22.78], [4.404, 7.487, 22.493], [2.625, 3.624, 20.553], [7.996, 8.65, 18.73], [2.656, 4.724, 24.254], [9.66, 1.917, 24.31], [9.757, 8.86, 20.587], [0.905, 6.018, 23.877], [0.778, 3.736, 15.859], [5.701, 0.67, 15.828], [9.833, 8.732, 16.742], [7.531, 5.133, 15.383], [11.233, 0.939, 18.298], [7.632, 10.144, 16.43], [4.801, 2.847, 15.584], [0.913, 3.554, 18.588], [6.112, 8.452, 16.901], [9.343, 5.95, 17.261], [9.269, 3.317, 16.928], [7.22, 8.949, 11.61], [9.88, 0.744, 16.064], [3.797, 7.969, 14.51], [10.983, -0.344, 16.886], [7.907, 1.009, 18.453], [3.09, 6.566, 15.35], [7.225, 0.857, 11.668], [8.214, 10.11, 12.758], [7.809, 9.212, 14.189], [7.055, 5.847, 18.268], [8.468, 1.166, 13.764], [7.942, 4.685, 16.976], [4.414, 3.664, 18.699], [4.228, 9.564, 16.287], [4.234, 9.002, 18.654]]}, "notes_on_the_results": {"known_limit": "Where our DFT code holds a lanthanide's 4f shell in the core, it uses pslibrary's PAW files with an added f projector. That projector was set by agreement with VASP, so a repeat in VASP isn't wholly independent. "}, "run_times": ["melt and quench of 2 cells with the learned potential PET-MAD, 64 runs (170 atoms): 2,180 to 5,684 s each on 4 vCPUs (AMD EPYC, Intel Xeon).", "r²SCAN relaxation in our DFT code, 128 runs (170 atoms): 143 to 1,262 s each on 16 vCPUs (AMD EPYC, Intel Xeon).", "HSE06 single point in our DFT code, 4 runs (170 atoms): 430 to 771 s each on 16 vCPUs (AMD EPYC, Intel Xeon)."]}